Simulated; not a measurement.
{"formula": "In11Sb3O24", "space_group": "P1", "property": "band gap under pressure", "method": {"name": "r²SCAN, from cells of slightly less and more volume with the shape and atoms relaxed, at 0 K", "program": "dft", "known_error": "In our tests of r²SCAN on nine mostly stiff crystals without moments, the gap's dE/d ln V was on average 1.0 eV from the measured one and its dE/dP 7 meV per GPa, though a soft crystal's error per GPa can be many times that."}, "notes": ["The slopes leave out spin–orbit coupling, which can change them.", "The remaining notes are on the crystal's structure and ground state.", "The gap of an oxide of Zn, Cd, In or tetravalent Sn in r²SCAN is often half the real one."], "values": {"gap_slope_with_pressure_meV_per_GPa": 35.9, "gap_slope_with_log_volume_eV": -6.26, "least_direct_gap_slope_with_log_volume_eV": -5.75, "hydrostatic_bulk_modulus_GPa": 174}, "structure": {"cell": {"a": 8.06, "b": 8.094, "c": 8.145, "alpha": 71.08, "beta": 72.17, "gamma": 72.23}, "sites": [["In", "1a", 0, 0, 0], ["In", "1a", 0.0181, 0.7977, 0.6722], ["In", "1a", 0.124, 0.6044, 0.3216], ["In", "1a", 0.1923, 0.3306, 0.9696], ["In", "1a", 0.2972, 0.1337, 0.6087], ["In", "1a", 0.333, 0.9276, 0.2862], ["In", "1a", 0.4827, 0.5056, 0.5021], ["In", "1a", 0.5174, 0.2956, 0.186], ["In", "1a", 0.6998, 0.8227, 0.4557], ["In", "1a", 0.8022, 0.633, 0.113], ["In", "1a", 0.8324, 0.4356, 0.7851], ["Sb", "1a", 0.4126, 0.7153, 0.8964], ["Sb", "1a", 0.618, 0.113, 0.8304], ["Sb", "1a", 0.9098, 0.2097, 0.3926], ["O", "1a", 0.0462, 0.1349, 0.1684], ["O", "1a", 0.0851, 0.2269, 0.8077], ["O", "1a", 0.1276, 0.0773, 0.4814], ["O", "1a", 0.1957, 0.8563, 0.8022], ["O", "1a", 0.2359, 0.7103, 0.4794], ["O", "1a", 0.2785, 0.7996, 0.1136], ["O", "1a", 0.3264, 0.386, 0.4064], ["O", "1a", 0.3266, 0.4899, 0.0282], ["O", "1a", 0.4225, 0.2988, 0.7299], ["O", "1a", 0.4245, 0.1208, 0.0554], ["O", "1a", 0.4891, 0.042, 0.3898], ["O", "1a", 0.5003, 0.9521, 0.7739], ["O", "1a", 0.5411, 0.6392, 0.6736], ["O", "1a", 0.584, 0.7185, 0.3069], ["O", "1a", 0.6325, 0.5813, 0.9816], ["O", "1a", 0.6896, 0.3485, 0.3101], ["O", "1a", 0.7239, 0.2142, 0.9717], ["O", "1a", 0.7747, 0.2728, 0.6312], ["O", "1a", 0.8141, 0.9077, 0.885], ["O", "1a", 0.828, 0.9869, 0.5123], ["O", "1a", 0.9104, 0.7979, 0.2076], ["O", "1a", 0.9124, 0.6283, 0.5628], ["O", "1a", 0.9923, 0.554, 0.8901], ["O", "1a", 0.9922, 0.4334, 0.2727]], "relaxed_in": "r²SCAN", "starting_structure": "a calculated one from the Materials Project"}, "ground_state": {"method": "r²SCAN", "program": "dft", "energy_above_hull_meV_per_atom": 18, "band_gap_eV": 1.7, "band_gap_with_spin_orbit_eV": 1.7, "magnetic_order": "none"}, "notes_on_the_results": {"notes": ["With 2% less and more volume (steps of 0.02 in ln V), and the shape and atoms relaxed, the pressure changes by +3.64 and −3.32 GPa, which is a bulk modulus of 174 GPa. Each 1% of volume changes a by 0.32%, b by 0.33% and c by 0.35%, and the angles too.", "The r²SCAN gap changes by +123 meV when squeezed and by −127 meV when stretched, so dE/d ln V is −6.26 eV and dE/dP is 35.9 meV per GPa.", "The least direct gap changes by +114 meV when squeezed and by −116 meV when stretched, so its dE/d ln V is −5.75 eV and its dE/dP is 33.0 meV per GPa."]}, "run_times": {"this_property": ["r²SCAN relaxation in a fixed cell, 9 runs (38 atoms, 80 k-points): from 45 s (3 steps) to 3.8 min (5 steps) on 16 vCPUs, summing to 25 min.", "r²SCAN single point with band energies, 3 runs (38 atoms, 3×3×3 k-mesh, bands at 80 k-points): 59 to 98 s each on 16 vCPUs (Intel Xeon), summing to 4.0 min.", "Together these used 7.8 vCPU-hours."]}}